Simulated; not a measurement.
{"formula": "LaFeIrGe2", "space_group": "I-4m2", "property": "plasma frequency and Fermi velocity", "method": {"name": "r²SCAN", "program": "The DFT code and BoltzTraP2 26.3.1", "known_error": "In our tests on 28 metals, its plasma frequencies missed the measured ones by 13% in the median and were mostly too high, most of all in the magnets Fe and FeSn, at 1.7 and 2.6 times the measured."}, "notes": ["BoltzTraP2 interpolated the bands from 207 irreducible k-points. The sums over the Fermi surface are at 300 K, without spin–orbit coupling, averaged over magnetic domains. The plasma frequency is Drude's, unscreened. All electrons are taken to have one mean free path λ, which isn't calculated. Correlations that make electrons heavier are left out.", "These are the figures of the magnetic order that is given, and can change much with that order.", "The remaining notes are on the crystal's structure and ground state.", "r²SCAN puts the magnetic metals Cr, Fe and Co too low in energy beside many of their compounds, so one that has been made can seem unstable, most of all where that element is among its competing phases.", "r²SCAN can give a metal moments that are too large, or that the real one lacks, and can choose the wrong order."], "caution": "The crystal's structure or ground state is in some doubt; see the notes after the results.", "structure": {"cell": {"a": 4.18, "c": 10.657}, "sites": [["La", "2a", 0, 0, 0], ["Fe", "2c", 0, 0.5, 0.25], ["Ir", "2d", 0, 0.5, 0.75], ["Ge", "4e", 0, 0, 0.3735]], "relaxed_in": "r²SCAN", "starting_structure": "a guess, made by putting other elements into a structure that a learned potential had relaxed, and scaling its cell"}, "values": {"plasma_frequency_eV": 1.79, "rms_fermi_velocity_1e5_m_per_s": 2.34, "resistivity_times_mean_free_path_1e-16_ohm_m2": 38.3, "lowest_plasma_frequency_eV": 1.63, "highest_plasma_frequency_eV": 2.06, "resistivity_times_mean_free_path_along_best_axis_1e-16_ohm_m2": 28.6, "resistivity_times_mean_free_path_along_worst_axis_1e-16_ohm_m2": 46.2}, "ground_state": {"method": "r²SCAN", "program": "dft", "energy_above_hull_meV_per_atom": 77, "magnetic_order": "antiferromagnetic"}, "notes_on_the_results": {"notes": ["The plasma frequency is 1.63 eV in the ab plane and 2.06 along c, with a root mean square of 1.79. On their own k-mesh, these sums have 0.42 states per eV and atom at the Fermi level.", "The resistivity times λ is 46.2 × 10⁻¹⁶ Ω m² in the ab plane and 28.6 along c, with a harmonic mean of 38.3.", "The remaining notes are on the crystal's structure and ground state.", "In its magnetic order, a distortion strains the crystal by up to 0.7%, which is averaged out in the structure that is given."]}, "run_times": {"this_property": ["r²SCAN single point with band energies, 3 runs (10 atoms, 560 k-points, spin-polarised): from 35 s (bands at 84 k-points) to 64 s (bands at 320 k-points) on 16 vCPUs (AMD EPYC), summing to 2.5 min.", "BoltzTraP2, band interpolation and Boltzmann transport, 2 runs (10 atoms, 12 bands): 4 s (84 irreducible k-points) and 4 s (207 irreducible k-points) on 4 vCPUs (AMD EPYC).", "Together these used 41 vCPU-minutes."]}}